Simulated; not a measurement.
{"formula": "NiRhZn3", "space_group": "Cmcm", "property": "relaxed structure and formation energy", "method": {"name": "r²SCAN", "program": "dft", "known_error": "On alloys and other crystals with few anions or none in our tests, it missed measured formation enthalpies by 0.05 eV per atom and volumes by 1.5% on average. Its competing phases and elements may have used any of our builds. Put on one zero, their energies agreed within 0.13 meV per atom in nine of ten, but about one magnetic run in fifty ended in another state."}, "notes": ["A learned potential took the relaxation's first steps, and DFT finished it. No distortion of lower symmetry was looked for, except any that an order of spins or orbitals brings, so the crystal may be unstable against one.", "The hull is built from a list of measured and predicted phases of these elements, in the same method. Most of those were relaxed by a learned potential and then loosely by DFT, which in a few left the potential's cell as it was.", "In our tests the cohesive energies of 22 transition metals missed by 0.4 eV per atom on average, and a compound carries its elements' errors in proportion.", "The states at the Fermi level are averaged over about 0.1 eV.", "A label such as Zn1 counts that element's sites, in the structure's order.", "The formation energy is relative to ferromagnetic fcc Ni, fcc Rh and hcp Zn.", "Our list of phases has no other structure of this formula, so none was compared."], "values": {"formation_energy_eV_per_atom": -0.309, "energy_above_hull_meV_per_atom": 50, "cohesive_energy_eV_per_atom": 3.21, "band_gap_eV": 0.0, "states_at_fermi_level_per_eV_per_atom": 0.29, "unenhanced_sommerfeld_coefficient_mJ_per_K2_per_mol_of_atoms": 0.68, "density_g_per_cm3": 9.29, "volume_Å3_per_atom": 12.79, "magnetic_order": "none", "dimensions_of_bonding": 3, "is_polar": false, "nearest_neighbours_Å": {"Ni–Zn": 2.52, "Rh–Zn": 2.52}, "neighbours": {"Ni": "8 Zn at 2.52 to 2.55 Å and 5 Rh (4 at 2.92 and 1 at 2.98 Å)", "Rh": "8 Zn at 2.52 to 2.55 Å and 5 Ni (4 at 2.92 and 1 at 2.98 Å)", "Zn1": "2 Rh at 2.53 Å, 2 Ni at 2.53 Å and 9 Zn at 2.61 to 2.95 Å", "Zn2": "4 Ni (2 at 2.54 and 2 at 2.55 Å), 4 Rh (2 at 2.54 and 2 at 2.55 Å) and 6 Zn (4 at 2.92, 1 at 2.94 and 1 at 2.95 Å)", "Zn3": "2 Rh at 2.52 Å, 2 Ni at 2.52 Å and 9 Zn at 2.63 to 2.94 Å"}, "lowest_mixture_of_other_formulas": [{"formula": "Rh2Zn5", "space_group": "Pbam", "share_of_atoms": 0.467, "formation_energy_eV_per_atom": -0.411, "structure_is_by_analogy": true}, {"formula": "Ni2RhZn3", "space_group": "Cmmm", "share_of_atoms": 0.4, "formation_energy_eV_per_atom": -0.332, "structure_is_from": "Alexandria"}, {"formula": "NiZn", "space_group": "P4/mmm", "share_of_atoms": 0.133, "formation_energy_eV_per_atom": -0.254, "structure_is_from": "the Materials Project"}], "energy_above_that_mixture_meV_per_atom": 50}, "structure": {"cell": {"a": 4.123, "b": 15.041, "c": 4.123}, "sites": [["Ni", "4c", 0, 0.151, 0.25], ["Rh", "4c", 0, 0.3491, 0.25], ["Zn", "4c", 0, 0.5533, 0.25], ["Zn", "4c", 0, 0.7498, 0.25], ["Zn", "4c", 0, 0.9449, 0.25]], "relaxed_in": "r²SCAN", "before_relaxation": {"source": "a calculated one from the Alexandria database", "space_group": "Cmcm", "cell": {"a": 4.177, "b": 15.361, "c": 4.178}, "sites": [["Ni", "4c", 0, 0.1515, 0.25], ["Rh", "4c", 0, 0.3489, 0.25], ["Zn", "4c", 0, 0.554, 0.25], ["Zn", "4c", 0, 0.7497, 0.25], ["Zn", "4c", 0, 0.944, 0.25]]}}, "notes_on_the_results": {"notes": ["No lower state came from starting with parallel or opposed spins."]}, "run_times": {"relaxation_and_ground_state": ["The learned potential PET-OMat, first guess at the structure, which DFT may not use (10 atoms): 9 s on 4 vCPUs (AMD EPYC).", "r²SCAN single point, 8 runs (10 atoms): from 9 s (280 k-points, light settings) to 32 s (280 k-points, spin-polarised, light settings) on 4 vCPUs (AMD EPYC), summing to 2.4 min.", "r²SCAN single point, 4 runs (20 atoms, spin-polarised, light settings): from 15 s to 38 s (both of those: 144 k-points) on 16 vCPUs (AMD EPYC), summing to 98 s.", "r²SCAN relaxation (10 atoms, 270 k-points, 6 steps): 9 s on 16 vCPUs (AMD EPYC).", "r²SCAN single point with band energies (10 atoms, 336 k-points, bands at 302 k-points): 12 s on 16 vCPUs (AMD EPYC).", "Together these used 42 vCPU-minutes."]}}